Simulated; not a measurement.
{"formula": "ZnTe", "space_group": "F-43m", "property": "shifts of the vibrations at Γ with pressure", "method": {"name": "harmonic modes at Γ, from force constants by displacements in r²SCAN+rVV10, in cells with 2% less and more volume, with the shape and atoms relaxed", "program": "The DFT code, with our own scripts for the modes and their slopes", "known_error": "In our tests on 14 insulators without moments, half of 62 measured slopes, all under 10 cm⁻¹ per GPa, were met within 0.4, and nine in ten within 1.1."}, "notes": ["A Grüneisen parameter is −d ln ν/d ln V, and a slope is that times the frequency over the bulk modulus, both at zero pressure and 0 K.", "Polar modes are taken at their transverse frequencies.", "In our tests, two codes' Grüneisen parameters differed by up to 0.15 for lines above 170 cm⁻¹, and mostly by up to 0.4 for those from 90 to 150, and none under 90 was compared.", "The values leave out spin–orbit coupling.", "The remaining notes are on the crystal's structure and ground state.", "The gap in r²SCAN+rVV10 is typically 20 to 30% too narrow, by our tests.", "With spin–orbit coupling a gap in r²SCAN+rVV10 is usually too narrow, so it needn't be nearer the real one than the gap without."], "structure": {"cell": {"a": 6.082}, "sites": [["Zn", "4a", 0, 0, 0], ["Te", "4c", 0.25, 0.25, 0.25]], "relaxed_in": "r²SCAN+rVV10", "starting_structure": "a measured one from the Crystallography Open Database"}, "values": {"highest_mode_slope_cm-1_per_GPa": 6.0, "highest_mode_gruneisen_parameter": 1.72, "least_gruneisen_parameter_of_modes_from_50_cm-1": 1.72, "modes": [{"frequency_cm-1": 181, "symmetry": "T2", "allowed_in": "Raman and infrared", "gruneisen_parameter": 1.72, "slope_cm-1_per_GPa": 6.0, "kinetic_energy_and_motion": "Zn 66%, Te 34%"}], "bulk_modulus_GPa": 52}, "measured": ["The measured highest zone-centre phonon that isn't an LO mode is 177 cm⁻¹, at room temperature, by inelastic neutron scattering, on a composite of 16 twinned crystals (Vagelatos et al., The Journal of Chemical Physics, 1974).", "A measured frequency includes anharmonicity, which a harmonic one leaves out, and a mode that the measurement doesn't see can lie higher.", "Measured: bulk modulus 51 GPa (cubic ZnS type, mean cation polyhedral modulus, equals crystal's by symmetry).", "Measured: bulk modulus 51 GPa (zincblende)."], "ground_state": {"method": "r²SCAN+rVV10", "program": "dft", "energy_above_hull_meV_per_atom": 0, "magnetic_order": "none"}, "notes_on_the_results": {"notes": ["A separate calculation of its harmonic spectrum, by frozen waves, found no imaginary mode at its own wavevectors."]}, "run_times": {"this_property": ["r²SCAN+rVV10 relaxation in a fixed cell, 3 runs (2 atoms, 9×9×9 k-mesh, 1 step): 9 to 13 s each on 4 vCPUs, summing to 31 s.", "r²SCAN+rVV10 finite-difference Γ-point phonons with their ground state, 3 runs (2 atoms, 7×7×7 k-mesh): 16 to 17 s each on 4 vCPUs (AMD EPYC), summing to 50 s.", "Together these used 5.4 vCPU-minutes."]}}